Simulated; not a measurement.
{"material": "amorphous Sn₅₆Mg₂₃Zn₁₆W₅ oxide", "nominal_atomic_percent": {"Mg": 8.65, "O": 62.41, "Sn": 21.05, "W": 1.88, "Zn": 6.02}, "how_its_cells_were_made": "The learned potential PET-MAD-S 1.6 cooled 6 melts of about 100 atoms (starting temperature 3200 to 4100 K) at 70 to 89 K/ps, with its pressure corrected to DFT's, to 45% of their starting temperature, and then to 300 K in a few ps. VASP, in r²SCAN+rVV10 without spin, then relaxed each glass's atoms and volume at 0 K. Springs kept the hot anions from pairing. So fast a quench leaves more disorder than a real glass has, and the composition may really crystallise or unmix.", "cell": "Number 2 of 6. One cell's values scatter about the glass's.", "atoms_in_the_cell": {"Mg": 8, "O": 62, "Sn": 21, "W": 2, "Zn": 6}, "structure": {"method": "A learned potential's quench, last relaxed in r²SCAN+rVV10 by our DFT code.", "cubic_cell_side_angstrom": 10.751, "positions_angstrom": {"Mg": [[2.0, 5.09, 3.66], [2.27, 2.8, 6.1], [1.69, 0.3, 8.58], [5.58, 8.24, 5.01], [0.79, 5.94, 0.9], [3.65, 9.23, 10.23], [6.71, 2.8, 1.88], [10.5, 0.91, 4.2]], "O": [[10.12, 3.79, 10.51], [4.0, 0.18, 9.21], [5.56, 3.78, 5.76], [1.93, 2.17, 8.06], [0.35, 2.35, 5.57], [9.01, 0.35, 5.87], [6.37, 9.39, 10.04], [9.44, 3.15, 3.74], [2.95, 2.27, 0.23], [2.75, 7.36, 0.33], [3.54, 0.89, 2.97], [10.74, 10.13, 8.11], [6.85, 6.69, 7.3], [9.44, 10.18, 10.74], [7.39, 7.67, 4.55], [2.66, 9.95, 7.16], [5.54, 7.28, 2.06], [3.75, 5.95, 3.23], [2.76, 3.28, 4.12], [7.49, 1.31, 8.72], [2.5, 4.72, 6.55], [9.87, 5.26, 2.02], [1.48, 4.21, 1.87], [10.56, 4.4, 7.36], [7.64, 4.12, 8.45], [4.37, 7.84, 8.91], [10.19, 7.29, 7.07], [4.38, 6.99, 5.82], [1.68, 9.91, 10.24], [6.54, 3.4, 10.62], [9.84, 7.72, 4.18], [6.37, 1.69, 3.51], [6.31, 1.03, 6.39], [8.59, 2.23, 1.15], [4.64, 5.13, 8.4], [3.03, 8.88, 3.79], [0.39, 5.06, 4.91], [9.98, 1.88, 8.83], [7.1, 4.8, 2.55], [4.22, 9.41, 1.32], [1.5, 6.89, 2.64], [8.05, 9.11, 7.5], [5.78, 10.01, 4.25], [2.08, 6.99, 8.16], [5.25, 9.29, 6.91], [0.67, 1.73, 2.43], [4.72, 3.33, 2.28], [1.65, 4.93, 9.87], [1.64, 7.67, 5.74], [10.71, 7.54, 10.66], [4.99, 2.34, 8.25], [0.48, 9.36, 2.03], [4.73, 5.4, 0.19], [8.87, 0.1, 3.37], [8.62, 5.38, 5.16], [7.04, 9.82, 1.92], [8.45, 2.93, 6.23], [0.85, 10.15, 4.82], [7.08, 6.85, 10.0], [5.82, 1.18, 0.87], [3.59, 1.3, 5.73], [8.41, 7.58, 1.86]], "Sn": [[7.35, 0.49, 4.75], [3.26, 6.07, 9.59], [6.41, 8.3, 8.4], [8.56, 6.09, 3.23], [8.97, 0.19, 7.87], [3.37, 8.1, 7.04], [10.33, 3.31, 1.82], [4.69, 1.86, 10.17], [4.51, 0.43, 7.25], [6.82, 8.17, 0.79], [5.25, 0.01, 2.41], [5.21, 5.24, 2.15], [6.65, 2.87, 7.15], [2.65, 2.55, 2.21], [3.44, 7.72, 2.2], [0.97, 5.98, 6.74], [0.69, 3.41, 8.94], [8.43, 2.73, 9.88], [8.44, 7.18, 6.21], [6.25, 5.12, 9.55], [0.98, 8.35, 3.88]], "W": [[9.89, 3.7, 5.42], [0.2, 9.23, 0.28]], "Zn": [[4.4, 5.16, 6.4], [8.5, 8.94, 3.33], [2.76, 10.72, 4.54], [4.69, 2.65, 4.38], [8.44, 0.32, 1.44], [0.47, 9.11, 6.62]]}}, "density": {"method": "The volume that VASP's r²SCAN+rVV10 gave after the learned potential's quench.", "known_error": "It was 4% from the measured density (root mean square) in 45 oxide glasses and dense films.", "g_per_cm3": 5.93}, "thermal_conductivity": {"method": "Calculated by the harmonic theory of Allen and Feldman, in r²SCAN+rVV10 without spin, by our plane-wave PAW DFT code. That relaxed the cell's atoms again at its volume, to 0.003 eV/Å, and found its force constants by perturbation theory, at 500 eV and Γ. They were interpolated to 4×4×4 wavevectors, with the long-ranged forces of the Born charges. A mode's diffusivity sums its couplings to the others by the heat flux, and we gave that sum's delta function a Gaussian's standard deviation of 1.1 meV, which is four spacings of the lower half of the modes. The modes have Bose–Einstein statistics, and the structure is frozen at every temperature. Anharmonicity, the long free paths of sound waves, any electrons' heat and a film's interfaces are left out.", "known_error": "It usually reads low, and it failed its check on films. For about 55 bulk oxide glasses at room temperature, it gave a median 0.8 of the measured value, and 0.65 to 1.1 for eight in ten. About a quarter of those were measured as diffusivities, which we multiplied by our own heat capacities. For 19 oxide and nitride films the median was 0.8 too, but that range was 0.5 to 1.6, and it predicted the changes between one laboratory's films no better than assuming none. In–Zn and In–Ga–Zn oxides read 0.45 to 0.75, and no oxide of Hf or Zr could be checked. Other temperatures are nearly unchecked, and the cold values can be much lower still, as Si₃N₄'s was at 100 K.", "at_300_k_w_per_m_k": 0.769, "along_x_y_and_z_at_300_k_w_per_m_k": [0.778, 0.764, 0.765], "by_temperature_w_per_m_k": {"100 K": 0.412, "150 K": 0.553, "200 K": 0.651, "250 K": 0.72, "300 K": 0.769, "400 K": 0.829, "500 K": 0.862, "600 K": 0.882}}, "dielectric_response": {"method": "Perturbation theory in r²SCAN+rVV10 by our DFT code, on a shifted 2×2×2 mesh, with the ions' part from the harmonic modes at Γ. One soft mode can dominate that part in a cell.", "known_error": "These weren't themselves checked against measurements. In 356 oxide cells both constants were a median 2% above those of a method in VASP, whose static constant erred by about 25% against measured oxides. That one was 1.6 to 1.8 times too high for five of nine films with much La or Zr, and only 0.4 to 0.6 of the four highest measured constants, those of Nb₂O₅, SrTa₂O₆, LaLuO₃ and a bismuth borate.", "electronic_dielectric_constant": 3.95, "static_dielectric_constant": 14.5, "mean_born_charges_e": {"Mg": 2.2, "O": -2.0, "Sn": 3.95, "W": 5.2, "Zn": 2.2}}, "run_times": ["r²SCAN+rVV10 relaxation, perturbation theory with a field and Allen–Feldman sums in our DFT code (99 atoms): 542 s on 16 vCPUs (AMD EPYC)."]}